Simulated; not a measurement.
{"formula": "YZrCu", "space_group": "Cmcm", "property": "relaxed structure and formation energy", "method": {"name": "r²SCAN", "program": "dft", "known_error": "On alloys and other crystals with few anions or none in our tests, it missed measured formation enthalpies by 0.05 eV per atom and volumes by 1.5% on average. Its competing phases and elements may have used any of our builds. Put on one zero, their energies agreed within 0.13 meV per atom in nine of ten, but about one magnetic run in fifty ended in another state."}, "notes": ["A learned potential took the relaxation's first steps, and DFT finished it. No distortion of lower symmetry was looked for, except any that an order of spins or orbitals brings, so the crystal may be unstable against one.", "The hull is built from a list of measured and predicted phases of these elements, in the same method. Most of those were relaxed by a learned potential and then loosely by DFT, which in a few left the potential's cell as it was.", "In our tests the cohesive energies of 22 transition metals missed by 0.4 eV per atom on average, and a compound carries its elements' errors in proportion.", "The states at the Fermi level are averaged over about 0.1 eV.", "The formation energy is relative to hcp Y (ferromagnetic in r²SCAN, unlike the real metal; the moments lower that metal by about 40 meV per Y atom), ω-Zr (lower in r²SCAN than its usual form) and fcc Cu.", "Our list of phases has no other structure of this formula, so none was compared."], "values": {"formation_energy_eV_per_atom": -0.11, "energy_above_hull_meV_per_atom": 52, "cohesive_energy_eV_per_atom": 4.68, "band_gap_eV": 0.0, "states_at_fermi_level_per_eV_per_atom": 0.68, "unenhanced_sommerfeld_coefficient_mJ_per_K2_per_mol_of_atoms": 1.6, "density_g_per_cm3": 6.19, "volume_Å3_per_atom": 21.78, "magnetic_order": "none", "dimensions_of_bonding": 3, "is_polar": false, "nearest_neighbours_Å": {"Zr–Cu": 2.72, "Y–Cu": 3.01}, "neighbours": {"Y": "6 Cu (4 at 3.01 and 2 at 3.10 Å), 4 Zr (2 at 3.36 and 2 at 3.47 Å) and 4 Y (2 at 3.42 and 2 at 3.47 Å)", "Zr": "2 Cu at 2.72 Å (78° apart), 6 Zr (4 at 3.10 and 2 at 3.42 Å) and 4 Y (2 at 3.36 and 2 at 3.47 Å)", "Cu": "2 Zr at 2.72 Å (78° apart) and 6 Y (4 at 3.01 and 2 at 3.10 Å)"}, "shortest_distances_of_other_pairs_Å": {"Cu–Cu": 3.42}, "lowest_mixture_of_other_formulas": [{"formula": "YCu", "space_group": "Pnma", "share_of_atoms": 0.667, "formation_energy_eV_per_atom": -0.242, "structure_is_from": "the Materials Project"}, {"formula": "Zr", "share_of_atoms": 0.333}], "energy_above_that_mixture_meV_per_atom": 52}, "structure": {"cell": {"a": 3.418, "b": 15.449, "c": 4.951}, "sites": [["Y", "4c", 0, 0.0789, 0.25], ["Zr", "4c", 0, 0.7744, 0.25], ["Cu", "4c", 0, 0.4114, 0.25]], "relaxed_in": "r²SCAN", "before_relaxation": {"source": "a calculated one from the Alexandria database", "space_group": "Cmcm", "cell": {"a": 3.411, "b": 15.507, "c": 4.989}, "sites": [["Y", "4c", 0, 0.0804, 0.25], ["Zr", "4c", 0, 0.7731, 0.25], ["Cu", "4c", 0, 0.4141, 0.25]]}}, "notes_on_the_results": {"notes": ["No lower state came from starting with parallel or opposed spins."]}, "run_times": {"relaxation_and_ground_state": ["The learned potential PET-MAD, first guess at the structure, which DFT may not use (6 atoms): 13 s on 4 vCPUs (Intel Xeon).", "r²SCAN single point, 9 runs: from 8 s (6 atoms, 240 k-points, light settings) to 29 s (12 atoms, 120 k-points, spin-polarised, light settings) on 4 vCPUs (AMD EPYC), summing to 2.3 min.", "r²SCAN single point, 3 runs (12 atoms, spin-polarised, light settings): from 13 s to 20 s (both of those: 144 k-points) on 16 vCPUs (AMD EPYC), summing to 47 s.", "r²SCAN relaxation (6 atoms, 288 k-points, 6 steps): 24 s on 4 vCPUs (AMD EPYC).", "r²SCAN single point with band energies (6 atoms, 360 k-points, bands at 291 k-points): 8 s on 16 vCPUs (AMD EPYC).", "Together these used 26 vCPU-minutes."]}}